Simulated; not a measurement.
{"formula": "Sr3Cr2Ge3O12", "space_group": "Ia-3d", "property": "lattice thermal conductivity", "of": {"temperature_K": 300}, "method": {"name": "the phonons' Boltzmann equation with three-phonon, four-phonon and isotope scattering but none by spins, and wave-like tunnelling between branches, on forces from r²SCAN+U", "program": "The DFT code, phono3py 4.13 and FourPhonon 1.3, with our own scripts for the force constants", "known_error": "In our test of r²SCAN near 300 K on 44 crystals that are bonded in three dimensions, it lay typically 13% above single crystals' measured values and 50% above polycrystals', and one in ten was off by a factor of 2. None of those was a metal or a magnet, or held hydrogen."}, "notes": ["The crystal is taken as perfectly ordered, and any mixing of its elements on one kind of site, as in a solid solution, would usually lower the conductivity, and greatly if their masses differ widely.", "The conductivity is a mean over directions, for the perfect lattice as it is at 0 K, whether or not that survives to this temperature.", "The force constants were fitted to the forces in 18 randomly displaced supercells, with Born charges found by perturbation theory with PBEsol+U, on the crystal as relaxed in that, with a U of 2.8 eV on Cr.", "The forces are those of the antiferromagnetic state that was calculated, at 0 K. Heat that the spins carry is left out, and so is their scattering of phonons. That scattering would lower the lattice's part, above all where the spins are disordered. In our test at 300 K, MnF₂, MnO and MnTe, and NiO and Fe₂O₃ with a U, came out at 0.7 to 1.4 times their measured conductivities, but Cr₂O₃ at 3.4 times.", "The strongest bonds set the cubic forces' share, which says little of a loosely held atom.", "The carriers' medians are weighted by the heat that each mode carries, and that of the free path needn't be the product of the other two. These medians follow whichever modes still carry the heat, so more scattering can raise them.", "Branches are counted from the lowest at each wavevector.", "The phonons' mesh has 125 wavevectors, and a listed mode's share of the heat is that of all its equivalent wavevectors together. The modes nearest Γ also stand for the longer waves that the mesh misses, so their shares, and those of the lowest frequencies, depend on the mesh.", "Tunnelling between branches is in the conductivity, and is left out of the shares of the heat and of the medians.", "The heat capacity and the diffusivity too are the vibrations' alone.", "Wavevectors q are in the reciprocal axes of the conventional cell.", "The remaining notes are on the crystal's structure and ground state.", "In our tests on oxides, the gap in r²SCAN with a U missed measured ones by 0.5 eV on average, and was about as often too wide as too narrow.", "r²SCAN+U can choose the wrong magnetic order, or give one to a crystal that really has none."], "values": {"conductivity_W_per_m_K": 8.5, "isotopically_pure_conductivity_W_per_m_K": 9.3, "conductivity_in_100_nm_grains_W_per_m_K": 4.4, "frequency_below_which_heat_is_carried_in_100_nm_grains_cm-1": {"50%": 79, "90%": 195}, "percent_of_heat_by_the_lowest_three_branches_in_100_nm_grains": 58, "lattice_thermal_diffusivity_mm2_per_s": 3.4, "isochoric_heat_capacity_MJ_per_m3_K": 2.51, "heat_carriers": {"median_free_path_nm": 97, "median_speed_km_per_s": 3.5, "median_lifetime_ps": 25, "percent_of_heat_capacity_that_carries_half_the_heat": 0.45}, "frequency_below_which_heat_is_carried_cm-1": {"50%": 51, "90%": 140}, "percent_of_heat_by_frequency_cm-1": {"0 to 40": 25, "40 to 60": 32, "60 to 80": 13, "80 to 100": 15, "100 to 120": 2, "120 to 140": 2, "140 to 160": 3, "160 to 180": 1, "180 to 200": 1, "over 200": 5}, "percent_of_heat_by_branch": {"1": 33, "2": 17, "3": 28, "4": 2, "5": 3, "6": 1, "7 to 240": 16}, "modes_that_carry_the_most_heat": [{"branch": 1, "at": "q = (1/5, 1/5, 0)", "equivalent_wavevectors": 12, "frequency_cm-1": 27, "speed_km_per_s": 3.6, "lifetime_ps": 130, "percent_of_heat": 16.1}, {"branch": 3, "at": "q = (1/5, 1/5, 0)", "equivalent_wavevectors": 12, "frequency_cm-1": 50, "speed_km_per_s": 6.6, "lifetime_ps": 38, "percent_of_heat": 15.4}, {"branch": 3, "at": "q = (2/5, 1/5, 1/5)", "equivalent_wavevectors": 24, "frequency_cm-1": 86, "speed_km_per_s": 6.1, "lifetime_ps": 16, "percent_of_heat": 8.2}, {"branch": 1, "at": "q = (2/5, 1/5, 1/5)", "equivalent_wavevectors": 24, "frequency_cm-1": 49, "speed_km_per_s": 3.6, "lifetime_ps": 32, "percent_of_heat": 6.0}, {"branch": 2, "at": "q = (2/5, 1/5, 1/5)", "equivalent_wavevectors": 24, "frequency_cm-1": 51, "speed_km_per_s": 3.8, "lifetime_ps": 25, "percent_of_heat": 5.0}, {"branch": 1, "at": "q = (3/5, 1/5, 0)", "equivalent_wavevectors": 24, "frequency_cm-1": 59, "speed_km_per_s": 3.2, "lifetime_ps": 28, "percent_of_heat": 3.6}, {"branch": 1, "at": "q = (2/5, 0, 0)", "equivalent_wavevectors": 6, "frequency_cm-1": 38, "speed_km_per_s": 3.5, "lifetime_ps": 72, "percent_of_heat": 3.4}, {"branch": 2, "at": "q = (2/5, 0, 0)", "equivalent_wavevectors": 6, "frequency_cm-1": 38, "speed_km_per_s": 3.5, "lifetime_ps": 72, "percent_of_heat": 3.4}], "heat_capacity_weighted_anharmonic_linewidth_percent_of_frequency": 1.0, "cubic_forces_at_classical_thermal_displacements_percent_of_harmonic": 15, "four_phonon_percent_of_heat_carrying_phonons_scattering": 3, "tunnelling_percent_of_conductivity": 11}, "structure": {"cell": {"a": 12.573}, "sites": [["Sr", "24c", 0.125, 0, 0.25], ["Cr", "16a", 0, 0, 0], ["Ge", "24d", 0.375, 0, 0.25], ["O", "96h", 0.0377, 0.0463, 0.6493]], "relaxed_in": "r²SCAN+U (U = 1 eV on Cr)", "starting_structure": "a guess, made by putting other elements into a known structure and scaling its cell"}, "ground_state": {"method": "r²SCAN+U", "program": "dft", "energy_above_hull_meV_per_atom": 0, "magnetic_order": "antiferromagnetic"}, "notes_on_the_results": {"notes": ["The conductivity would be 3% higher without four-phonon scattering, and 1% higher in the relaxation-time approximation.", "Our own correction for the longest sound waves, which phono3py's mesh samples poorly, gives 17% of the conductivity.", "The grains' walls are taken to scatter every phonon. The conductivity in grains includes 0.92 W/(m K) of tunnelling, which was calculated again with the walls' scattering added to the modes' widths.", "Tunnelling isn't calculated again for the mean values without four-phonon scattering and with one isotope of each element, but is held at 0.92 W/(m K).", "By the fitted force constants, the lowest optical mode at Γ is 101 cm⁻¹, with 71% of its kinetic energy on Sr and 11% on Ge; and the lowest mode of the waves that double the cell, at N, is 65 cm⁻¹, moving the atoms mostly across the wavevector, with 42% of its kinetic energy on Sr, 24% on Ge, 22% on O and 12% on Cr. A mode can be low because its atoms are heavy, so these shares needn't show which atom is held most loosely.", "A separate calculation of its harmonic spectrum, by frozen waves, found no imaginary mode at its own wavevectors."]}, "run_times": {"this_property": ["Drawing of randomly displaced supercells: 6 s on 4 vCPUs (Intel Xeon).", "r²SCAN+U single point, 22 runs (spin-polarised): from 91 s (320 atoms, 1 k-point) to 7.3 min (400 atoms, 2 k-points) on 16 vCPUs (Intel Xeon), summing to 91 min.", "PBEsol+U single point, 2 runs (80 atoms, spin-polarised): 25 s (3×3×3 k-mesh) and 44 s (4×4×4 k-mesh) on 16 vCPUs (Intel Xeon).", "PBEsol+U relaxation (80 atoms, 3×3×3 k-mesh, spin-polarised, 5 steps): 38 s on 16 vCPUs (Intel Xeon).", "PBEsol+U single point with band energies, 2 runs (80 atoms, 4×4×4 k-mesh, spin-polarised): 55 s (bands at 4 k-points) and 56 s (bands at 8 k-points) on 16 vCPUs (Intel Xeon).", "PBEsol+U DFPT permittivity and Born charges with their ground state (80 atoms, 3×3×3 k-mesh, further k-points of its own for the field's response, spin-polarised): 3.5 min on 16 vCPUs (Intel Xeon).", "phono3py and FourPhonon, phonon Boltzmann transport with three-phonon scattering and randomly sampled four-phonon processes, after a fit of force constants to given forces (80 atoms, 125 three-phonon q-points): 14 min on 16 vCPUs (AMD EPYC).", "Together these used 30 vCPU-hours."]}}